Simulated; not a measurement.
{"formula": "InSbTe2", "space_group": "P4/mmm", "property": "band gap", "method": {"name": "HSE06, without phonons or spin–orbit coupling, but for the values that name the coupling", "program": "dft", "known_error": "In our tests HSE06 closed several narrow gaps, of up to 0.3 eV, and an optical one of 0.75 eV. A zero can also be false where the real crystal has a lower symmetry."}, "notes": ["The calculation keeps the crystal's symmetry, so it could miss a gap that needs orbitals or charges to order, or atoms to pair."], "structure": {"cell": {"a": 4.42, "c": 6.217}, "sites": [["In", "1a", 0, 0, 0], ["Sb", "1d", 0.5, 0.5, 0.5], ["Te", "1b", 0, 0, 0.5], ["Te", "1c", 0.5, 0.5, 0]], "relaxed_in": "r²SCAN+rVV10", "starting_structure": "a calculated one from the Alexandria database"}, "values": {"band_gap_eV": 0.0, "band_gap_with_spin_orbit_eV": 0.0}, "ground_state": {"method": "r²SCAN+rVV10", "program": "dft", "energy_above_hull_meV_per_atom": 86, "band_gap_eV": 0.0, "band_gap_with_spin_orbit_eV": 0.0, "magnetic_order": "none"}, "notes_on_the_results": {"notes": ["When HSE06 is made self-consistent with spin–orbit coupling, there is still no gap.", "The remaining notes are on the crystal's structure and ground state.", "The crystal's relaxation began in space group P4mm with 4 atoms in the primitive cell, and ended within 0.03 Å of the higher symmetry of space group P4/mmm."]}, "run_times": {"this_property": ["HSE06 single point with band energies (4 atoms, 108 k-points, bands at 11 k-points): 15 s on 16 vCPUs (AMD EPYC).", "r²SCAN+SOC single point with band energies (4 atoms, 216 k-points, with a search for the band edges over many further k-points): 8 s on 16 vCPUs (AMD EPYC).", "HSE06+SOC single point with band energies (4 atoms, 108 k-points, bands at 4 k-points): 71 s on 16 vCPUs (AMD EPYC).", "r²SCAN single point, 2 runs (4 atoms): 8 s (72 k-points) and 14 s (1,694 k-points) on 4 vCPUs (AMD EPYC).", "r²SCAN single point with band energies (4 atoms, 392 k-points, bands at 186 k-points): 10 s on 4 vCPUs (AMD EPYC).", "Together these used 27 vCPU-minutes."]}}